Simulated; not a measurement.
{"formula": "PdZn2", "space_group": "Cmcm", "property": "orbital make-up of the electronic states", "method": {"name": "r²SCAN, with Löwdin's projections of the states", "program": "our DFT code", "known_error": "In our tests on 61 crystals, our DFT code and VASP agreed within 0.05 eV on a centre and 1 point on a share nine times in ten, but another choice of orbitals often changes a share by 10 to 60% of itself, and typically moves a centre by 0.1 eV, or by 0.3 for an early metal's d and 0.7 for a metal's p."}, "notes": ["Our DFT code projects the states on free atoms' orbitals, made orthogonal by Löwdin's method, and our own script averages over energy, so counts and shares are approximate.", "A shell's centre is the mean energy of the middle 80% of its filled states, over all its element's atoms, and its marks are the means around their 10% and 90% points. Its count includes its share of the bonds, so a formally empty shell has one too.", "In our tests against measurement (in arXiv:1505.05245 and arXiv:2007.11150), r²SCAN put the d states of Zn and Cd 1.6 to 3.2 eV too high.", "Energies are from the Fermi level, and states are counted down to −12 eV, or −17 for Zn 3d. A shell may have gaps between its marks, so its centre is a mean and needn't be a level. Weight in a distant band can pull a mark far out, and the centre too.", "Densities of states are of both spins, and are converged to about 5%, except beside narrow peaks and in dips. Those at the Fermi level are averaged over about 0.1 eV, so beside a steep edge they take in its tail."], "caution": "Some of these results are doubtful; see the notes after them.", "values": {"filled_shells": {"Pd 4d": {"electrons_per_atom": 9.6, "centre_eV": -3.41, "lower_mark_eV": -5.6, "upper_mark_eV": -2.1}, "Zn 3d": {"electrons_per_atom": 10.0, "centre_eV": -7.65, "lower_mark_eV": -8.2, "upper_mark_eV": -7.0}}, "states_at_the_fermi_level_per_eV_per_atom": 0.23, "mean_states_per_eV_per_atom_in_ranges_from_the_fermi_level": {"−1.5 to 0 eV": 0.29, "−0.3 to 0 eV": 0.24, "0 to 0.3 eV": 0.21, "0 to 1.5 eV": 0.25}, "shares_at_the_fermi_level_percent": {"Pd 4d": 19, "Zn 3d": 2, "the rest": 80}, "states_at_the_fermi_level_per_eV_per_atom_of_its_element": {"Pd 4d": 0.13, "Zn 3d": 0.006}}, "structure": {"cell": {"a": 3.515, "b": 12.197, "c": 3.904}, "sites": [["Pd", "4c", 0, 0.0915, 0.25], ["Zn", "4c", 0, 0.4234, 0.25], ["Zn", "4c", 0, 0.7548, 0.25]], "relaxed_in": "r²SCAN", "starting_structure": "a calculated one from the Open Quantum Materials Database"}, "ground_state": {"method": "r²SCAN", "program": "our DFT code", "energy_above_hull_meV_per_atom": 2, "magnetic_order": "none"}, "notes_on_the_results": {"notes": ["Within 1.5 eV of the Fermi level the density of states, per eV and atom and averaged over about 0.1 eV, is highest (0.35) at the lower end of that range. Within 1.5 eV of the Fermi level it is lowest (0.20) at the upper end of that range.", "The rest of the states lies in shells that aren't named, such as most elements' outer s, or in no orbital, as between the atoms. At the Fermi level it is so large that the named shells are a poor description. Most metals' empty p shells aren't projected on, so their neighbours' counts and shares take in part of that weight.", "The remaining notes are on the crystal's structure and ground state.", "The crystal's relaxation moved far from the starting structure."]}, "run_times": {"this_property": ["Our DFT code, r²SCAN single point with density of states (6 atoms, 1,089 k-points, 6,137-point k-mesh for the density of states): 27 s on 16 vCPUs (Intel Xeon)."]}}